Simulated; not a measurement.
{"formula": "AlV4S8", "space_group": "F-43m", "property": "relaxed structure and ground state", "method": {"name": "r²SCAN", "program": "dft", "in_general": "The crystal is relaxed with density functional theory in a plane-wave PAW code, using r²SCAN, a meta-GGA functional, with spin. DFT starts from a learned potential's guess (PET-MAD or PET-OMat) where that lies near the starting structure, and from the starting structure too where the guess goes far. A few collinear magnetic orders are tried wherever a moment survives, and the relaxation keeps the starting symmetry unless such an order lowers it. All this is at 0 K, for perfectly ordered crystals, without zero-point energy, spin–orbit coupling, a Hubbard U or long-range dispersion forces.", "caveats": ["The ground state's runs didn't search the filling of the open d or f shell, so a state of lower energy, perhaps with a gap, may have been missed."]}, "caution": "Some of these results are doubtful; see the notes after them.", "structure": {"cell": {"a": 9.701}, "sites": [["Al", "4a", 0, 0, 0], ["V", "16e", 0.3939, 0.3939, 0.3939], ["S", "16e", 0.1346, 0.1346, 0.1346], ["S", "16e", 0.6284, 0.6284, 0.6284]], "relaxed_in": "r²SCAN", "starting_structure": "a calculated one from the Materials Project", "before_relaxation": {"space_group": "F-43m", "cell": {"a": 9.713}, "sites": [["Al", "4a", 0, 0, 0], ["V", "16e", 0.3944, 0.3944, 0.3944], ["S", "16e", 0.1354, 0.1354, 0.1354], ["S", "16e", 0.6293, 0.6293, 0.6293]]}}, "values": {"volume_Å3_per_atom": 17.56, "density_g_per_cm3": 3.54, "formation_energy_eV_per_atom": -1.207, "cohesive_energy_eV_per_atom": 4.74, "band_gap_eV": 0.0, "magnetic_order": "ferromagnetic", "net_spin_moment_μB_per_formula_unit": 5.0, "largest_atomic_spin_moment_μB": 1.15}, "notes_on_the_results": {"notes": ["Relaxed AlV₄S₈: space group F-43m, 13 atoms in the primitive cell, 17.56 Å³ per atom, 3.54 g/cm³", "Neighbours: Al has 4 S at 2.26 Å [AlS₄ tetrahedron]. V has 6 S (3 at 2.30 and 3 at 2.55 Å) and 3 V at 2.91 Å [VS₆ octahedron, uneven bonds, angles 77 to 100°]. S1 has 1 Al at 2.26 Å and 3 V at 2.55 Å. S2 has 3 V at 2.30 Å.", "Formation energy: −1.207 eV per atom, from fcc Al (space group Fm-3m), bcc V (space group Im-3m) and orthorhombic S₈ (space group Fddd).", "Magnetism: ferromagnetic, with a net moment of 5.00 μB per formula unit (μ₀M = 0.255 T). The moments within atomic spheres, whose radii are about 0.4 of each atom's shortest bond and so grow with it, are V 1.15, S1 −0.04, S2 −0.09 μB.", "This is the lowest state found from six collinear starts. On the structure relaxed from parallel spins, rougher runs with fewer k-points give the states these energies in meV per V, by the share of V–V pairs that are opposed: parallel, 0; none at 2.91 Å, 2/3 at 3.95 Å and 2/3 at 5.96 Å, +14.5; 2/3 at 2.91 Å, none at 3.95 Å and 2/3 at 5.96 Å, +85; 2/3 at 2.91 Å, 2/3 at 3.95 Å and 1/3 at 5.96 Å, +93. With each relaxed and with the full k-points, the best other state lies 12.6 meV per V higher. The list leaves out further states, from +94 up.", "The V ions lie on a symmetry axis with their d level partly filled, and no run started from a Jahn–Teller distortion that alternates from ion to ion. So r²SCAN could have missed a gap that needs such a distortion, or an order of the orbitals or charges.", "Band gap (r²SCAN): none, so it is a metal. The density of states at the Fermi level, averaged over about 0.1 eV, is 0.22 per eV per atom. Its spin polarisation is 100%, in favour of the minority spin. It is a half-metal: the majority spin has a gap of 1.10 eV, with the Fermi level 0.73 eV above the gap's lower edge."]}, "run_times": {"this_calculation": ["r²SCAN single point, 6 runs (13 atoms): from 7 s (5×5×5 k-mesh, light settings) to 26 s (432 k-points, spin-polarised) on 4 vCPUs (AMD EPYC), summing to 89 s.", "r²SCAN single point, 4 runs (26 atoms, spin-polarised): from 12 s (108 k-points, light settings) to 23 s (216 k-points) on 16 vCPUs (AMD EPYC), summing to 62 s.", "r²SCAN relaxation, 3 runs (spin-polarised): from 8 s (13 atoms, 6×6×6 k-mesh, 6 steps) to 71 s (26 atoms, 96 k-points, 10 steps) on 16 vCPUs (AMD EPYC), summing to 93 s.", "r²SCAN single point (13 atoms, 5×5×5 k-mesh, spin-polarised, light settings): 33 s on 4 vCPUs (AMD EPYC).", "r²SCAN single point with band energies, 2 runs (13 atoms, 432 k-points, spin-polarised): 10 s (bands at 27 k-points) and 14 s (bands at 45 k-points) on 16 vCPUs (AMD EPYC).", "Together these used 56 vCPU-minutes."]}}